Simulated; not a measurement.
{"formula": "Cu2NiO3", "space_group": "Pmmn", "property": "lattice thermal conductivity", "of": {"temperature_K": 300}, "method": {"name": "the phonons' Boltzmann equation with three-phonon, four-phonon and isotope scattering but none by spins, and wave-like tunnelling between branches, on forces from r²SCAN+U", "program": "The DFT code, phono3py 4.13 and FourPhonon 1.3, with our own scripts for the force constants", "known_error": "In our test of r²SCAN near 300 K on 44 crystals that are bonded in three dimensions, it lay typically 13% above single crystals' measured values and 50% above polycrystals', and one in ten was off by a factor of 2. None of those was a metal or a magnet, or held hydrogen."}, "notes": ["The crystal is taken as perfectly ordered, and any mixing of its elements on one kind of site, as in a solid solution, would usually lower the conductivity, and greatly if their masses differ widely.", "The conductivity is a mean over directions, for the perfect lattice as it is at 0 K, whether or not that survives to this temperature.", "The force constants were fitted to the forces in 58 randomly displaced supercells, with Born charges found by perturbation theory with PBEsol+U, on the crystal as relaxed in that, with a U of 7 eV on Cu and 6.2 eV on Ni.", "The strongest bonds set the cubic forces' share, which says little of a loosely held atom.", "The carriers' medians are weighted by the heat that each mode carries, and that of the free path needn't be the product of the other two. These medians follow whichever modes still carry the heat, so more scattering can raise them.", "Branches are counted from the lowest at each wavevector.", "The phonons' mesh has 715 wavevectors, and a listed mode's share of the heat is that of all its equivalent wavevectors together. The modes nearest Γ also stand for the longer waves that the mesh misses, so their shares, and those of the lowest frequencies, depend on the mesh.", "Tunnelling between branches is in the conductivity, and is left out of the shares of the heat and of the medians.", "The grains' walls are taken to scatter every phonon. The values by axis within one grain have the bulk crystal's tunnelling.", "An element's sites are numbered in the order in which the structure lists them.", "The heat capacity and the diffusivity too are the vibrations' alone.", "Wavevectors q are in the reciprocal axes of the conventional cell.", "The remaining notes are on the crystal's structure and ground state.", "r²SCAN binds monovalent Cu in oxides too weakly against divalent Cu and the metal, by about 0.1 eV for each Cu atom in our test against measurement. So it makes Cu₂O unstable against CuO and Cu, though the real one is stable.", "r²SCAN+U can choose the wrong magnetic order, or give one to a crystal that really has none."], "caution": "The crystal's structure or ground state is in some doubt; see the notes after the results.", "values": {"conductivity_W_per_m_K": 19, "conductivity_by_axis_W_per_m_K": {"a": 24, "b": 20, "c": 15}, "isotopically_pure_conductivity_W_per_m_K": 20, "conductivity_in_100_nm_grains_W_per_m_K": 9.5, "conductivity_by_axis_within_one_100_nm_grain_W_per_m_K": {"a": 15, "b": 7.7, "c": 6.0}, "frequency_below_which_heat_is_carried_in_100_nm_grains_cm-1": {"50%": 113, "90%": 262}, "percent_of_heat_by_the_lowest_three_branches_in_100_nm_grains": 46, "lattice_thermal_diffusivity_mm2_per_s": 5.7, "isochoric_heat_capacity_MJ_per_m3_K": 3.43, "heat_carriers": {"median_free_path_nm": 110, "median_speed_km_per_s": 2.9, "median_lifetime_ps": 33, "percent_of_heat_capacity_that_carries_half_the_heat": 0.48}, "frequency_below_which_heat_is_carried_cm-1": {"50%": 57, "90%": 201}, "percent_of_heat_by_frequency_cm-1": {"0 to 50": 41, "50 to 100": 29, "100 to 150": 13, "150 to 200": 7, "200 to 250": 5, "250 to 300": 2, "over 300": 4}, "percent_of_heat_by_branch": {"1": 22, "2": 37, "3": 12, "4": 4, "5": 4, "6": 2, "7 to 36": 19}, "modes_that_carry_the_most_heat": [{"branch": 2, "at": "q = (0, 1/5, 0)", "equivalent_wavevectors": 2, "frequency_cm-1": 26, "speed_km_per_s": 3.6, "lifetime_ps": 630, "percent_of_heat": 7.2}, {"branch": 2, "at": "q = (0, 0, 1/13)", "equivalent_wavevectors": 2, "frequency_cm-1": 23, "speed_km_per_s": 2.8, "lifetime_ps": 640, "percent_of_heat": 5.2}, {"branch": 2, "at": "q = (0, 1/5, 1/13)", "equivalent_wavevectors": 4, "frequency_cm-1": 34, "speed_km_per_s": 3.2, "lifetime_ps": 290, "percent_of_heat": 5.2}, {"branch": 2, "at": "q = (1/11, 0, 0)", "equivalent_wavevectors": 2, "frequency_cm-1": 26, "speed_km_per_s": 3.5, "lifetime_ps": 390, "percent_of_heat": 4.5}, {"branch": 1, "at": "q = (1/11, 0, 0)", "equivalent_wavevectors": 2, "frequency_cm-1": 22, "speed_km_per_s": 2.9, "lifetime_ps": 460, "percent_of_heat": 3.7}, {"branch": 1, "at": "q = (1/11, 1/5, 1/13)", "equivalent_wavevectors": 8, "frequency_cm-1": 38, "speed_km_per_s": 2.9, "lifetime_ps": 100, "percent_of_heat": 2.5}, {"branch": 2, "at": "q = (0, 2/5, 1/13)", "equivalent_wavevectors": 4, "frequency_cm-1": 56, "speed_km_per_s": 3.4, "lifetime_ps": 140, "percent_of_heat": 2.1}, {"branch": 1, "at": "q = (0, 1/5, 1/13)", "equivalent_wavevectors": 4, "frequency_cm-1": 30, "speed_km_per_s": 2.7, "lifetime_ps": 150, "percent_of_heat": 1.8}], "heat_capacity_weighted_anharmonic_linewidth_percent_of_frequency": 1.6, "cubic_forces_at_classical_thermal_displacements_percent_of_harmonic": 20, "four_phonon_percent_of_heat_carrying_phonons_scattering": 6, "tunnelling_percent_of_conductivity": 2}, "structure": {"origin_choice": 2, "cell": {"a": 3.996, "b": 9.348, "c": 3.156}, "sites": [["Cu", "4e", 0.25, 0.5868, 0.1704], ["Ni", "2a", 0.25, 0.25, 0.3691], ["O", "2b", 0.25, 0.75, 0.5341], ["O", "4e", 0.25, 0.0968, 0.8833]], "relaxed_in": "r²SCAN+U (U = 2.4 eV on Ni)", "starting_structure": "a calculated one from the Open Quantum Materials Database"}, "ground_state": {"method": "r²SCAN+U", "program": "dft", "energy_above_hull_meV_per_atom": 47, "magnetic_order": "antiferromagnetic"}, "notes_on_the_results": {"notes": ["The forces are those of the antiferromagnetic state that was calculated, at 0 K. Its spins or orbitals then have less symmetry than the crystal, so the fit averages the force constants over their domains, and misses the harmonic forces by 1.4%. Heat that the spins carry is left out, and so is their scattering of phonons. That scattering would lower the lattice's part, above all where the spins are disordered. In our test at 300 K, MnF₂, MnO and MnTe, and NiO and Fe₂O₃ with a U, came out at 0.7 to 1.4 times their measured conductivities, but Cr₂O₃ at 3.4 times.", "The conductivity would be 6% higher without four-phonon scattering, and 1% lower in the relaxation-time approximation.", "Our own correction for the longest sound waves, which phono3py's mesh samples poorly, gives 16% of the conductivity.", "Tunnelling isn't calculated again for the mean values without four-phonon scattering, with one isotope of each element and in grains, but is held at 0.36 W/(m K).", "By the fitted force constants, the lowest optical mode at Γ is 91 cm⁻¹, moving the atoms mostly along c, with 57% of its kinetic energy on Cu, 30% on Ni and 13% on O; and the lowest mode of the waves that double the cell, at q = (0, 1/2, 0), is 43 cm⁻¹, moving the atoms mostly along c, with 53% of its kinetic energy on Cu, 26% on Ni and 21% on O (13% on O2).", "A separate calculation of its harmonic spectrum, by frozen waves, found no imaginary mode at its own wavevectors.", "The remaining notes are on the crystal's structure and ground state.", "The crystal has moments on Cu, which has no U, and in our tests on such compounds the gap in r²SCAN+U was typically a third of HSE06's."]}, "run_times": {"this_property": ["Drawing of randomly displaced supercells: 2 s on 4 vCPUs (AMD EPYC).", "r²SCAN+U single point, 62 runs (spin-polarised): from 38 s (72 atoms, 2×2×2 k-mesh) to 3.8 min (120 atoms, 12 k-points) on 16 vCPUs (AMD EPYC), summing to 1.9 h.", "PBEsol+U single point, 4 runs (24 atoms, spin-polarised): from 9 s (20 k-points, light settings) to 18 s (40 k-points) on 4 vCPUs (AMD EPYC), summing to 54 s.", "PBEsol+U single point (24 atoms, 162 k-points, spin-polarised): 23 s on 16 vCPUs (AMD EPYC).", "PBEsol+U search for the lowest filling of the orbitals, 2 runs (24 atoms, 12 k-points, spin-polarised, light settings): 9 to 23 s each on 4 vCPUs (AMD EPYC).", "PBEsol+U relaxation (24 atoms, 40 k-points, spin-polarised, 6 steps): 15 s on 16 vCPUs (AMD EPYC).", "PBEsol+U single point with band energies, 2 runs (24 atoms, 162 k-points, spin-polarised): 21 s (bands at 21 k-points) and 33 s (bands at 108 k-points) on 16 vCPUs (AMD EPYC).", "PBEsol+U DFPT permittivity and Born charges with their ground state (24 atoms, 72 k-points, 96-point k-mesh for the field's response in a reduced basis, spin-polarised): 11 min on 16 vCPUs (AMD EPYC).", "phono3py and FourPhonon, phonon Boltzmann transport with three-phonon scattering and randomly sampled four-phonon processes, after a fit of force constants to given forces (12 atoms, 715 three-phonon q-points): 3.1 min on 16 vCPUs (Intel Xeon).", "Together these used 35 vCPU-hours."]}}